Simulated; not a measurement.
{"formula": "Ag2CuF6", "space_group": "P2_1/c", "property": "electric field gradients and quadrupole couplings", "method": {"name": "r²SCAN+U (U = 3 eV on Cu)", "program": "dft", "known_error": "In our tests on 74 crystals, none a known magnet or with a U, 83 quadrupole couplings lay typically 10% from the measured ones, but small ones can be far off, and in four salts with nearly degenerate d orbitals Fe's Mössbauer splittings were mostly 1.6 to 3 times too large."}, "notes": ["The gradients are for atoms at rest. Vzz is the tensor's principal value of largest size. A coupling is the size of eQVzz/h, for the isotope's tabulated quadrupole moment Q (Stone, IAEA, INDC(NDS)-0833, 2021). A site's number counts its element's sites in the structure's order.", "The gradients are those of the magnetic state, whose order, uneven filling of the orbitals or slight distortion can give a site a gradient or an asymmetry that the structure's symmetry forbids. Where it makes a site's atoms differ, the largest is given. An NQR line leaves out the hyperfine field of that order, which would split it.", "The remaining notes are on the crystal's structure and ground state.", "r²SCAN+U can choose the wrong magnetic order, or give one to a crystal that really has none.", "Where Cu is beyond divalent, the gap and the moments can be false: r²SCAN with a U gave both to LaCuO₃, whose films are paramagnetic metals (Wang et al., arXiv:2504.07369, 2025).", "With a U, an order of the d orbitals can distort a crystal far more than it really does."], "caution": "The crystal's structure or ground state is in some doubt; see the notes after the results.", "structure": {"cell": {"a": 4.864, "b": 4.769, "c": 11.173, "beta": 107.88}, "sites": [["Ag", "4e", 0.3259, 0.0097, 0.336], ["Cu", "2a", 0, 0, 0], ["F", "4e", 0.0693, 0.6718, 0.3573], ["F", "4e", 0.2545, 0.2028, 0.4931], ["F", "4e", 0.3825, 0.6772, 0.6739]], "relaxed_in": "r²SCAN+U (U = 3 eV on Cu)", "starting_structure": "a calculated one from the Open Quantum Materials Database"}, "values": {"sites": {"Ag": {"Vzz_1e21_V_per_m2": -15.4, "asymmetry": 0.09}, "Cu": {"Vzz_1e21_V_per_m2": -20.3, "asymmetry": 0.04, "Vzz_axis": "at 89° to its shortest bond (to F)", "isotope": "63Cu", "quadrupole_coupling_size_MHz": 108, "highest_NQR_line_MHz": 54.1}, "F1": {"Vzz_1e21_V_per_m2": 12.7, "asymmetry": 0.64}, "F2": {"Vzz_1e21_V_per_m2": 12.5, "asymmetry": 0.69}, "F3": {"Vzz_1e21_V_per_m2": 13.1, "asymmetry": 0.75}}}, "ground_state": {"method": "r²SCAN+U", "program": "dft", "energy_above_hull_meV_per_atom": 18, "magnetic_order": "antiferromagnetic"}, "notes_on_the_results": {"notes": ["Among the atoms of Cu, Vzz lies along 2 different directions.", "By Löwdin's projections, Cu's d orbitals hold 9.15 electrons, and dxy + dx²−y² − (dxz + dyz)/2 − dz² is −0.76, with z along the axis of Vzz. These counts move charge from anions to cations, so they compare only between sites with like neighbours, and to about 0.03 electron. A positive imbalance makes Vzz more positive, but uneven p orbitals, which aren't counted, often outweigh it.", "The remaining notes are on the crystal's structure and ground state.", "The crystal's relaxation began in space group P4_2/mnm with 18 atoms in the primitive cell, and didn't keep that symmetry.", "The electrons with a U may settle in several states, and this is the lowest that a search found in this cell.", "The crystal has moments on Ag, which has no U, and in our tests on such compounds the gap in r²SCAN+U was typically a third of HSE06's."]}, "run_times": {"this_property": ["r²SCAN+U single point with electric field gradients (36 atoms, 80 k-points, spin-polarised): 50 s on 16 vCPUs (AMD EPYC).", "r²SCAN+U single point (36 atoms, 80 k-points, spin-polarised): 67 s on 16 vCPUs (AMD EPYC).", "Together these used 31 vCPU-minutes."]}}